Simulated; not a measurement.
{"formula": "CuS2Cl6", "space_group": "P-1", "property": "relaxed structure and formation energy", "method": {"name": "r²SCAN+rVV10", "program": "dft", "known_error": "On crystals of molecules or chains in our tests, it missed measured formation enthalpies by 0.07 eV per atom and volumes by 3% on average. Its competing phases and elements may have used any of our builds. Put on one zero, their energies agreed within 0.13 meV per atom in nine of ten, but about one magnetic run in fifty ended in another state."}, "notes": ["The hull is built from a list of measured and predicted phases of these elements, in the same method. Most of those were relaxed by a learned potential and then loosely by DFT, which in a few left the potential's cell as it was.", "In our tests the cohesive energies of 22 transition metals missed by 0.4 eV per atom on average, and a compound carries its elements' errors in proportion.", "A label such as Cl1 counts that element's sites, in the structure's order.", "The formation energy is relative to fcc Cu, orthorhombic S₈ and Cl₂ molecules.", "Our list of phases has no other structure of this formula, so none was compared.", "r²SCAN binds monovalent Cu in halides too weakly against divalent Cu and the metal, by 0.3 to 0.5 eV for each Cu atom in our tests against measurement. So it makes the real CuCl, CuBr and CuI unstable, and halides with less Cu too stable.", "A non-collinear magnetic order, of which none was calculated, may be lower.", "Its gap is called direct or indirect in the zone of the magnetic cell, which is twice as large as the crystal's primitive cell and folds its bands.", "Without a U, the gap in r²SCAN+rVV10 of a compound with moments on an open d shell can be several times too narrow.", "r²SCAN+rVV10 can choose the wrong magnetic order, or give one to a crystal that really has none."], "structure": {"cell": {"a": 3.796, "b": 7.261, "c": 8.149, "alpha": 102.48, "beta": 103.08, "gamma": 90.13}, "sites": [["Cu", "1a", 0, 0, 0], ["S", "2i", 0.3167, 0.2335, 0.235], ["Cl", "2i", 0.079, 0.4784, 0.2104], ["Cl", "2i", 0.2355, 0.1965, 0.4627], ["Cl", "2i", 0.3216, 0.1472, 0.8615]], "relaxed_in": "r²SCAN+rVV10", "before_relaxation": {"source": "a calculated one, made by putting other elements into a structure from the Materials Project or the Crystallography Open Database and relaxing it with the learned potential PET-OMat", "space_group": "P-1", "cell": {"a": 4.474, "b": 7.188, "c": 8.615, "alpha": 103.73, "beta": 97.16, "gamma": 93.01}, "sites": [["Cu", "1a", 0, 0, 0], ["S", "2i", 0.3145, 0.222, 0.209], ["Cl", "2i", 0.0931, 0.4624, 0.2077], ["Cl", "2i", 0.2748, 0.1837, 0.4326], ["Cl", "2i", 0.293, 0.1327, 0.8601]]}}, "values": {"formation_energy_eV_per_atom": -0.448, "energy_above_hull_meV_per_atom": 28, "cohesive_energy_eV_per_atom": 2.47, "band_gap_eV": 0.78, "gap_is_direct": false, "least_direct_gap_eV": 0.88, "density_g_per_cm3": 2.65, "volume_Å3_per_atom": 23.7, "magnetic_order": "antiferromagnetic", "kind_of_order_is_decided_in_this_method": true, "net_moment_μB_per_formula_unit": 0.0, "dimensions_of_bonding": 1, "is_polar": false, "nearest_neighbours_Å": {"S–Cl": 2.02, "Cu–Cl": 2.25}, "neighbours": {"Cu": "4 Cl (2 at 2.25 and 2 at 2.87 Å) and 2 S at 2.35 Å", "S": "2 Cl at 2.02 Å (103° apart) and 1 Cu at 2.35 Å", "Cl1": "1 S at 2.02 Å", "Cl2": "1 S at 2.02 Å", "Cl3": "2 Cu at 2.25 and 2.87 Å (95° apart)"}, "shortest_distances_of_other_pairs_Å": {"Cu–Cu": 3.8}, "lowest_mixture_of_other_formulas": [{"formula": "SCl4", "space_group": "C2/c", "share_of_atoms": 0.37, "formation_energy_eV_per_atom": -0.347, "structure_is_by_analogy": true}, {"formula": "CuCl2", "space_group": "C2/m", "share_of_atoms": 0.333, "formation_energy_eV_per_atom": -0.804, "structure_is_from": "the Materials Project"}, {"formula": "S2Cl2", "space_group": "Fdd2", "share_of_atoms": 0.296, "formation_energy_eV_per_atom": -0.269, "structure_is_from": "the Materials Project"}], "energy_above_that_mixture_meV_per_atom": 28}, "notes_on_the_results": {"notes": ["DFT reaches this structure both by itself and after a learned potential has taken the relaxation's first steps. No distortion of lower symmetry was looked for, except any that an order of spins or orbitals brings, so the crystal may be unstable against one.", "Through its 4 Cl, Cu shares edges with 2 Cu. That count leaves out S.", "The strongest bonds, judged by their lengths, form chains, and the shortest contact between those is Cl–Cl at 3.22 Å."]}, "run_times": {"relaxation_and_ground_state": ["r²SCAN+rVV10 single point, 3 runs (9 atoms): from 5 s (63 k-points, light settings) to 9 s (40 k-points, spin-polarised) on 4 vCPUs (AMD EPYC), summing to 22 s.", "r²SCAN+rVV10 single point, 22 runs (spin-polarised): from 3 s (9 atoms, 63 k-points, light settings) to 25 s (18 atoms, 36 k-points, light settings) on 16 vCPUs, summing to 3.9 min.", "r²SCAN+rVV10 relaxation, 6 runs (spin-polarised): from 8 s (9 atoms, 54 k-points, 2 steps) to 45 s (18 atoms, 96 k-points, 6 steps) on 16 vCPUs (Intel Xeon), summing to 2.1 min.", "r²SCAN+rVV10 single point with band energies, 3 runs (18 atoms, 96 k-points, spin-polarised): from 28 s (bands at 45 k-points) to 53 s (bands at 69 k-points) on 16 vCPUs (Intel Xeon), summing to 2.2 min.", "Together these used 2.2 vCPU-hours."]}}